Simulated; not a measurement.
{"formula": "ThAs2", "space_group": "Pnma", "property": "electric field gradients and quadrupole couplings", "method": {"name": "r²SCAN", "program": "dft", "known_error": "In our tests on 74 crystals, 83 quadrupole couplings of various elements lay typically 10% from the measured ones, and within 25% four times in five, though small ones can be far off."}, "notes": ["The gradients are for atoms at rest. Vzz is the tensor's principal value of largest size. A coupling is the size of eQVzz/h, for the isotope's tabulated quadrupole moment Q (Stone, IAEA, INDC(NDS)-0833, 2021). A site's number counts its element's sites in the structure's order.", "Spin–orbit coupling is left out, which can move the gradients at and beside Th. In our tests it moved some heavy elements' by next to nothing, and Bi's in Bi₂Se₃ by over half.", "We haven't compared a gradient at Th with measurement, so the known error doesn't cover it."], "caution": "Some of these results are doubtful; see the notes after them.", "structure": {"cell": {"a": 7.36, "b": 4.033, "c": 9.816}, "sites": [["Th", "4c", 0.2032, 0.25, 0.1522], ["As", "4c", 0.0975, 0.25, 0.4577], ["As", "4c", 0.1022, 0.25, 0.8387]], "relaxed_in": "r²SCAN", "starting_structure": "a calculated one from the Open Quantum Materials Database"}, "values": {"sites": {"Th": {"Vzz_1e21_V_per_m2": -3.19, "asymmetry": 0.01, "isotope": "229Th", "quadrupole_coupling_size_MHz": 240, "highest_NQR_line_MHz": 71.9}, "As1": {"Vzz_1e21_V_per_m2": -27.8, "asymmetry": 0.33, "Vzz_axis": "at 90° to its shortest bond (to As)", "isotope": "75As", "quadrupole_coupling_size_MHz": 209, "highest_NQR_line_MHz": 106}, "As2": {"Vzz_1e21_V_per_m2": 4.94, "asymmetry": 0.14, "Vzz_axis": "at 51° to its shortest bond (to Th)", "isotope": "75As", "quadrupole_coupling_size_MHz": 37.2, "highest_NQR_line_MHz": 18.7}}}, "ground_state": {"method": "r²SCAN", "program": "dft", "energy_above_hull_meV_per_atom": 0, "magnetic_order": "none"}, "notes_on_the_results": {"notes": ["By Löwdin's projections, As1's p orbital along the axis of Vzz holds 1.37 electrons, and the two across it 1.00 each on average; As2's p orbital along the axis of Vzz holds 1.23 electrons, and the two across it 1.28 each on average. These counts move charge from anions to cations, so they compare only between sites with like neighbours, and to about 0.03 electron. In our tests such counts followed large changes of a gradient, but not always those of about 10%.", "At Th, a coarser mesh of k-points may change the gradient by up to a quarter, or by 0.04 × 10²¹ V/m² where it is small."]}, "run_times": {"this_property": ["r²SCAN single point with electric field gradients, 2 runs (12 atoms): 12 s (320 k-points) and 21 s (660 k-points) on 16 vCPUs (AMD EPYC).", "r²SCAN single point (12 atoms, 320 k-points): 16 s on 16 vCPUs (AMD EPYC).", "Together these used 13 vCPU-minutes."]}}